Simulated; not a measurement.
{"formula": "Ba9La3Mg5Nb7O36", "space_group": "Pmm2", "property": "electric field gradients and quadrupole couplings", "method": {"name": "r²SCAN", "program": "dft", "known_error": "In our tests on 74 crystals, 83 quadrupole couplings of various elements lay typically 10% from the measured ones, and within 25% four times in five, though small ones can be far off."}, "notes": ["The gradients are for atoms at rest. Vzz is the tensor's principal value of largest size. A coupling is the size of eQVzz/h, for the isotope's tabulated quadrupole moment Q (Stone, IAEA, INDC(NDS)-0833, 2021). A site's number counts its element's sites in the structure's order.", "The remaining notes are on the crystal's structure and ground state.", "In a wide-gap oxide of Ti, V, Nb, Ta, Mo or W, the gap in r²SCAN is typically 0 to 15% below the measured edge of absorption, by our tests."], "caution": "Some of these results are doubtful; see the notes after them.", "values": {"sites": {"Ba1": {"Vzz_1e21_V_per_m2": -1.53, "asymmetry": 0.86, "isotope": "137Ba", "quadrupole_coupling_size_MHz": 8.73, "highest_NQR_line_MHz": 4.87}, "Ba2": {"Vzz_1e21_V_per_m2": -2.36, "asymmetry": 0.55, "isotope": "137Ba", "quadrupole_coupling_size_MHz": 13.5, "highest_NQR_line_MHz": 7.07}, "Ba3": {"Vzz_1e21_V_per_m2": 1.98, "asymmetry": 0.61, "isotope": "137Ba", "quadrupole_coupling_size_MHz": 11.3, "highest_NQR_line_MHz": 5.98}, "Ba4": {"Vzz_1e21_V_per_m2": 2.29, "asymmetry": 0.86, "isotope": "137Ba", "quadrupole_coupling_size_MHz": 13.1, "highest_NQR_line_MHz": 7.29}, "Ba5": {"Vzz_1e21_V_per_m2": 4.1, "asymmetry": 0.15, "isotope": "137Ba", "quadrupole_coupling_size_MHz": 23.4, "highest_NQR_line_MHz": 11.7}, "Ba6": {"Vzz_1e21_V_per_m2": 1.44, "asymmetry": 0.33, "isotope": "137Ba", "quadrupole_coupling_size_MHz": 8.19, "highest_NQR_line_MHz": 4.17}, "La1": {"Vzz_1e21_V_per_m2": 6.73, "asymmetry": 0.8, "isotope": "139La", "quadrupole_coupling_size_MHz": 33.5, "highest_NQR_line_MHz": 6.7}, "La2": {"Vzz_1e21_V_per_m2": 3.08, "asymmetry": 0.16, "isotope": "139La", "quadrupole_coupling_size_MHz": 15.4, "highest_NQR_line_MHz": 3.28}, "Mg1": {"Vzz_1e21_V_per_m2": -0.27, "asymmetry": 0.49, "isotope": "25Mg", "quadrupole_coupling_size_MHz": 1.31, "highest_NQR_line_MHz": 0.378}, "Mg2": {"Vzz_1e21_V_per_m2": 0.42, "asymmetry": 0.67, "isotope": "25Mg", "quadrupole_coupling_size_MHz": 2.03, "highest_NQR_line_MHz": 0.568}, "Mg3": {"Vzz_1e21_V_per_m2": 0.29, "asymmetry": 1.0, "isotope": "25Mg", "quadrupole_coupling_size_MHz": 1.4, "highest_NQR_line_MHz": 0.37}, "Nb1": {"Vzz_1e21_V_per_m2": 3.49, "asymmetry": 0.45, "Vzz_axis": "along b", "isotope": "93Nb", "quadrupole_coupling_size_MHz": 27.0, "highest_NQR_line_MHz": 4.42}, "Nb2": {"Vzz_1e21_V_per_m2": 16.3, "asymmetry": 0.07, "Vzz_axis": "along c (towards a neighbouring O)", "isotope": "93Nb", "quadrupole_coupling_size_MHz": 126, "highest_NQR_line_MHz": 21.0}, "Nb3": {"Vzz_1e21_V_per_m2": 4.76, "asymmetry": 0.01, "Vzz_axis": "along c (towards a neighbouring O)", "isotope": "93Nb", "quadrupole_coupling_size_MHz": 36.8, "highest_NQR_line_MHz": 6.13}, "Nb4": {"Vzz_1e21_V_per_m2": -10.7, "asymmetry": 0.04, "Vzz_axis": "along c (towards a neighbouring O)", "isotope": "93Nb", "quadrupole_coupling_size_MHz": 82.6, "highest_NQR_line_MHz": 13.8}, "Nb5": {"Vzz_1e21_V_per_m2": 4.19, "asymmetry": 0.09, "Vzz_axis": "at 87° to its shortest bond (to O)", "isotope": "93Nb", "quadrupole_coupling_size_MHz": 32.4, "highest_NQR_line_MHz": 5.39}, "O1": {"Vzz_1e21_V_per_m2": 1.97, "asymmetry": 0.75, "isotope": "17O", "quadrupole_coupling_size_MHz": 1.22, "highest_NQR_line_MHz": 0.337}, "O2": {"Vzz_1e21_V_per_m2": 2.8, "asymmetry": 0.49, "isotope": "17O", "quadrupole_coupling_size_MHz": 1.73, "highest_NQR_line_MHz": 0.498}, "O3": {"Vzz_1e21_V_per_m2": 2.12, "asymmetry": 0.13, "isotope": "17O", "quadrupole_coupling_size_MHz": 1.31, "highest_NQR_line_MHz": 0.393}, "O4": {"Vzz_1e21_V_per_m2": 2.55, "asymmetry": 0.09, "isotope": "17O", "quadrupole_coupling_size_MHz": 1.58, "highest_NQR_line_MHz": 0.473}, "O5": {"Vzz_1e21_V_per_m2": -1.34, "asymmetry": 0.39, "isotope": "17O", "quadrupole_coupling_size_MHz": 0.827, "highest_NQR_line_MHz": 0.241}, "O6": {"Vzz_1e21_V_per_m2": 1.67, "asymmetry": 0.25, "isotope": "17O", "quadrupole_coupling_size_MHz": 1.04, "highest_NQR_line_MHz": 0.307}, "O7": {"Vzz_1e21_V_per_m2": 2.02, "asymmetry": 0.48, "isotope": "17O", "quadrupole_coupling_size_MHz": 1.25, "highest_NQR_line_MHz": 0.361}, "O8": {"Vzz_1e21_V_per_m2": 1.93, "asymmetry": 0.39, "isotope": "17O", "quadrupole_coupling_size_MHz": 1.19, "highest_NQR_line_MHz": 0.347}, "O9": {"Vzz_1e21_V_per_m2": 2.12, "asymmetry": 0.28, "isotope": "17O", "quadrupole_coupling_size_MHz": 1.31, "highest_NQR_line_MHz": 0.387}, "O10": {"Vzz_1e21_V_per_m2": 1.09, "asymmetry": 0.62, "isotope": "17O", "quadrupole_coupling_size_MHz": 0.675, "highest_NQR_line_MHz": 0.19}, "O11": {"Vzz_1e21_V_per_m2": 1.35, "asymmetry": 0.95, "isotope": "17O", "quadrupole_coupling_size_MHz": 0.833, "highest_NQR_line_MHz": 0.222}, "O12": {"Vzz_1e21_V_per_m2": 1.3, "asymmetry": 0.26, "isotope": "17O", "quadrupole_coupling_size_MHz": 0.804, "highest_NQR_line_MHz": 0.238}, "O13": {"Vzz_1e21_V_per_m2": 1.98, "asymmetry": 0.52, "isotope": "17O", "quadrupole_coupling_size_MHz": 1.23, "highest_NQR_line_MHz": 0.351}, "O14": {"Vzz_1e21_V_per_m2": 1.87, "asymmetry": 0.27, "isotope": "17O", "quadrupole_coupling_size_MHz": 1.16, "highest_NQR_line_MHz": 0.342}}}, "structure": {"cell": {"a": 5.739, "b": 17.239, "c": 8.179}, "sites": [["Ba", "1a", 0, 0, 0.005], ["Ba", "1a", 0, 0, 0.4915], ["Ba", "1d", 0.5, 0.5, 0.0001], ["Ba", "2g", 0, 0.3372, 0.5004], ["Ba", "2h", 0.5, 0.1706, 0.49], ["Ba", "2h", 0.5, 0.1705, 0.0042], ["La", "1d", 0.5, 0.5, 0.5386], ["La", "2g", 0, 0.3297, 0.0346], ["Mg", "1b", 0, 0.5, 0.2473], ["Mg", "2g", 0, 0.1654, 0.2507], ["Mg", "2h", 0.5, 0.3347, 0.7507], ["Nb", "1b", 0, 0.5, 0.7508], ["Nb", "1c", 0.5, 0, 0.2438], ["Nb", "1c", 0.5, 0, 0.7456], ["Nb", "2g", 0, 0.1748, 0.7492], ["Nb", "2h", 0.5, 0.3374, 0.247], ["O", "1b", 0, 0.5, 0.4989], ["O", "1b", 0, 0.5, 0.9861], ["O", "1c", 0.5, 0, 0.5054], ["O", "1c", 0.5, 0, 0.9986], ["O", "2g", 0, 0.1648, 0.5111], ["O", "2g", 0, 0.1699, 0.9907], ["O", "2h", 0.5, 0.334, 1.0008], ["O", "2h", 0.5, 0.3412, 0.4863], ["O", "4i", 0.246, 0.4134, 0.2316], ["O", "4i", 0.2435, 0.2494, 0.7501], ["O", "4i", 0.2473, 0.2558, 0.2378], ["O", "4i", 0.255, 0.0814, 0.7524], ["O", "4i", 0.2522, 0.4213, 0.7356], ["O", "4i", 0.2594, 0.0808, 0.2516]], "relaxed_in": "r²SCAN", "starting_structure": "a calculated one from the Alexandria database"}, "ground_state": {"method": "r²SCAN", "program": "dft", "energy_above_hull_meV_per_atom": 30, "magnetic_order": "none"}, "notes_on_the_results": {"notes": ["By Löwdin's projections, Nb2's d orbitals hold 3.09 electrons, and dxy + dx²−y² − (dxz + dyz)/2 − dz² is +0.09, with z along the axis of Vzz; Nb3's d orbitals hold 3.07 electrons, and dxy + dx²−y² − (dxz + dyz)/2 − dz² is +0.03, with z along the axis of Vzz; Nb4's d orbitals hold 3.10 electrons, and dxy + dx²−y² − (dxz + dyz)/2 − dz² is −0.05, with z along the axis of Vzz. These counts move charge from anions to cations, so they compare only between sites with like neighbours, and to about 0.03 electron. A positive imbalance makes Vzz more positive, but uneven p orbitals, which aren't counted, often outweigh it.", "Where the asymmetry is near 1, Vzz's sign and axis say little."]}, "run_times": {"this_property": ["r²SCAN single point with electric field gradients (60 atoms, 60 k-points): 98 s on 16 vCPUs (Intel Xeon).", "r²SCAN single point (60 atoms, 60 k-points): 2.2 min on 16 vCPUs (Intel Xeon).", "Together these used 62 vCPU-minutes."]}}